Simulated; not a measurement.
{"formula": "PbYGaCl6", "space_group": "P4_2nm", "property": "spin–orbit splittings at the band edges", "method": {"name": "r²SCAN with spin–orbit coupling", "program": "dft", "known_error": "In our tests on 11 semiconductors with no atom heavier than tellurium, r²SCAN's split-off energies were typically 5% under the measured ones (in Carrier and Wei, arXiv:cond-mat/0403409), while its gaps are usually too narrow, and its spin splittings have had only one test against measurement (Sakano et al., arXiv:1205.3005)."}, "notes": ["The bands, and so the gap, were made self-consistent with spin–orbit coupling, with no atom moved.", "Coordinates of k are in the reciprocal axes of the conventional cell.", "The remaining notes are on the crystal's structure and ground state.", "The gap of a halide in r²SCAN+rVV10 is typically 25 to 35% too narrow, by our tests.", "With spin–orbit coupling a gap in r²SCAN+rVV10 is usually too narrow, so it needn't be nearer the real one than the gap without."], "values": {"r²SCAN_gap_without_the_coupling_eV": 3.53, "r²SCAN_gap_with_the_coupling_eV": 2.87, "valence_top_at": "Γ", "conduction_bottom_at": "near k = (0.38, 0.13, 0.5)", "valence_spin_splitting_meV": 0, "valence_spin_splitting_coefficient_α_eV_Å": "under 0.05", "conduction_spin_splitting_meV": 72, "conduction_spin_splitting_coefficient_α_eV_Å": 0.43}, "structure": {"cell": {"a": 6.611, "c": 12.743}, "sites": [["Pb", "2a", 0, 0, 0], ["Y", "2a", 0, 0, 0.3344], ["Ga", "2a", 0, 0, 0.667], ["Cl", "4c", 0.1881, 0.1881, 0.1793], ["Cl", "4c", 0.1927, 0.1927, 0.4866], ["Cl", "4c", 0.2181, 0.2181, 0.8385]], "relaxed_in": "r²SCAN+rVV10", "starting_structure": "a calculated one from the Alexandria database"}, "ground_state": {"method": "r²SCAN+rVV10", "program": "dft", "energy_above_hull_meV_per_atom": 94, "magnetic_order": "none"}, "notes_on_the_results": {"notes": ["Without the coupling, neither edge is a threefold level that lies clear of the other bands, so no split-off energy is given.", "Spins at the valence edge: the band's two branches lie within 1 meV of each other. Near Γ they have no splitting that is linear in k, or one with a coefficient under 0.05 eV Å. The fit gives about 0.024, which is too small to be resolved here.", "Spins at the conduction edge: the band's two branches lie 72 meV apart. The edge lies 0.168 Å⁻¹ from R, where time reversal makes them meet, and 25 meV lower than the band there. Near R they part by 2αk, with a linear coefficient α of 0.43 eV Å along [0 1 0], 0.15 along [0 0 1], and next to nothing at right angles to both. The edge's offset is partly in a direction with less splitting, and parts the levels only as 0.119 Å⁻¹ would at the largest α. The spins keep mostly to one axis, along [1 0 0]. Their component along it makes up 100% of their squared length, with each direction of k weighted by its splitting squared. The points that are equivalent to it, or nearly, have other axes, and over them all the share is 50%. Rashba's pattern makes up 50% of the spins' squared length, with the same weights."]}, "run_times": {"this_property": ["r²SCAN single point, 2 runs (18 atoms): 6 s (16 k-points) and 10 s (64 k-points) on 4 vCPUs (AMD EPYC).", "r²SCAN single point with band energies (18 atoms, 16 k-points, bands at 30 k-points): 37 s on 16 vCPUs (Intel Xeon).", "r²SCAN single point with band energies (18 atoms, 16 k-points, bands at 11 k-points): 10 s on 4 vCPUs (AMD EPYC).", "r²SCAN+SOC single point with band energies (18 atoms, 16 k-points, with a search for the band edges over many further k-points): 70 s on 16 vCPUs (AMD EPYC).", "Together these used 30 vCPU-minutes."]}}